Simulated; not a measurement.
{"formula": "Sr3Cr2MoO9", "space_group": "P-3m1", "property": "surface energy and band edges", "of": {"face": "(0 0 0 1)", "terminations": ["Sr, with 3 O at 0.17 Å beneath it as cut", "Cr, with SrO3 at 1.09 Å beneath it as cut"]}, "method": {"name": "r²SCAN+U (U = 1 eV on Cr and 2.7 eV on Mo) on a slab", "program": "dft"}, "notes": ["The cut breaks 22.8 Sr–O (2.64 to 2.77 Å) and 11.4 Cr–O (2.01 Å) bonds per nm², for the two new faces together.", "The slab's two sides differ, so its energy and stress are their means, and any pair of numbers is in the order of the terminations.", "With a U, the d or f electrons at a face may have several states, and no other was sought.", "The slab is bare and stoichiometric. A learned potential (PET-OMat) chose its cut.", "The remaining notes are on the crystal's structure and ground state.", "In our tests on oxides, the gap in r²SCAN with a U missed measured ones by 0.5 eV on average, and was about as often too wide as too narrow.", "r²SCAN+U can choose the wrong magnetic order, or give one to a crystal that really has none."], "caution": "Some of these results are doubtful; see the notes after them.", "values": {"mean_surface_energy_J_per_m2": null, "ionisation_energy_eV": null, "electron_affinity_eV": null}, "structure": {"cell": {"a": 5.507, "c": 6.773}, "sites": [["Sr", "1a", 0, 0, 0], ["Sr", "2d", "1/3", "2/3", 0.3117], ["Cr", "2d", "1/3", "2/3", 0.8397], ["Mo", "1b", 0, 0, 0.5], ["O", "3e", 0.5, 0, 0], ["O", "6i", 0.1638, 0.8362, 0.6627]], "relaxed_in": "r²SCAN+U (U = 1 eV on Cr and 2.7 eV on Mo)", "starting_structure": "a calculated one from the Alexandria database", "slab": {"atoms": 45, "thickness_A": 20.3, "surface_cell": {"a": 5.51, "b": 5.51, "gamma": 120.0}}}, "ground_state": {"method": "r²SCAN+U", "program": "dft", "energy_above_hull_meV_per_atom": 0, "magnetic_order": "antiferromagnetic"}, "notes_on_the_results": {"notes": ["Those differ slightly, which adds to the error of any difference between the runs, and can by itself fail a check.", "As cut, the slab has an electric field inside, from a polar cut or from charge that passes between its sides, and it wasn't relaxed. Another termination of this face needn't have one. Such a field tilts a slab's levels, and makes its energy depend on its thickness. So its figures are unreliable, and none is given as a value."], "on_the_method": {"known_error": "None applies, since it gives no value."}}, "run_times": {"this_property": ["The learned potential PET-OMat, first guess at the structure, which DFT may not use (15 atoms): 8 s on 4 vCPUs (AMD EPYC).", "The learned potential PET-OMat, screening and relaxations of candidate slabs, 4 runs (at most 96 atoms): from 62 s (1 face) to 11 min (13 faces) on 16 vCPUs, summing to 21 min.", "r²SCAN+U single point, 25 runs (spin-polarised): from 19 s (45 atoms, 9 k-points, cell with vacuum) to 14 min (90 atoms, 60 k-points, cell with vacuum) on 16 vCPUs, summing to 60 min.", "r²SCAN+U single point, 3 runs (15 atoms, spin-polarised): from 28 s (4×4×4 k-mesh) to 98 s (112 k-points) on 4 vCPUs (Intel Xeon), summing to 3.1 min.", "r²SCAN+U relaxation in a fixed cell, 8 runs (spin-polarised, cell with vacuum): from 50 s (45 atoms, 9 k-points, 7 steps) to 22 min (150 atoms, 8 k-points, 9 steps) on 16 vCPUs, summing to 38 min.", "r²SCAN+U single point with band energies, 4 runs (spin-polarised, cell with vacuum): from 7.9 min (75 atoms, 36 k-points, bands at 26 k-points) to 25 min (150 atoms, 12 k-points, bands at 18 k-points) on 16 vCPUs, summing to 51 min.", "r²SCAN+U single point with band energies (15 atoms, 36 k-points, bands at 1 k-point, spin-polarised): 17 s on 4 vCPUs (Intel Xeon).", "HSE06 single point with band energies (15 atoms, 36 k-points, bands at 2 k-points, spin-polarised): 68 s on 16 vCPUs (Intel Xeon).", "HSE06 single point, 4 runs (spin-polarised, cell with vacuum): from 2.8 min (45 atoms, 9 k-points) to 8.4 min (90 atoms, 3 k-points) on 16 vCPUs, summing to 20 min.", "r²SCAN+U single point, 2 runs (45 atoms, spin-polarised, cell with vacuum): 1.9 min (16 k-points) and 3.4 min (100 k-points) on 16 vCPUs (AMD EPYC).", "Together these used 52 vCPU-hours.", "These runs were for 6 cuts of its faces together."]}}